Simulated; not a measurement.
{"what": "Modifying a surface, as before an etch: added HCl, on bare Cu₂O(111)", "coverage": "6 HCl molecules in the cell, which is 4.8 per nm², or 3/2 for each (1×1) cell of the unreconstructed face", "series": "The coverage changes, through 1, 3, 6, 9, 12 and 18 in the cell.", "method": "Plane-wave PAW DFT in our DFT code, with a smooth cutoff centred on 570 eV, a Γ-centred 2×2 mesh, a dipole correction, and Gaussian smearing of 0.02 eV, extrapolated to zero. Slabs and gases were relaxed in r²SCAN+rVV10. RPBE, rev-vdW-DF2 and HSE06 are single points on the r²SCAN+rVV10 structures and lattice, and of those only rev-vdW-DF2 has dispersion. The cell keeps the untreated lattice, so a modified layer can be strained. Energies have no zero-point, thermal or spin–orbit terms, and none is a barrier. Each slab's energy had a search for lower electronic states, spin-polarised ones included (a lighter one in HSE06). Each gas is the lowest of a few shapes, in each functional's own lowest spin, which needn't be the measured ground state.", "starting_surface": "Cu₆₄O₃₂, over 124.0 Å². The slab was cut from the bulk crystal, with 4 trilayers, of which the lowest 2 are held. Its back is bare and relaxed. This is the stoichiometric face, whose singly bonded Cu have sunk sideways, 1.6 Å from their sites, and move easily. A face without them may be more stable, and wasn't tried.", "search": "Basin hopping with short anneals, on the learned potentials PET-MAD-XS and PET-MAD-S (1.6), which have no spin, tried 11,616 structures, with the added atoms on the surface, in its bonds and beneath it. From the lowest, 200 more were tried on another learned potential. The lowest structures at a neighbouring coverage (after a further search) and with other added elements were also tried here, first on a learned potential. The surface's own atoms could move, but none was added or lost. A structure didn't count if a molecule had come off (but for a hydride that hydrogen bonds hold), if two like added atoms had bonded, if one lay among the held atoms, or if it stood over 6 Å above the starting top. DFT calculated 22 of them and relaxed 21, with PET-MAD-S choosing the optimiser's steps. The lowest in this cell needn't be the real surface's form, nor one that it can reach.", "known_errors": "This surface's values haven't been checked against measurements. On elemental metals, r²SCAN+rVV10 overbound 14 measured adatoms by a mean 12% of their bonds (0.41 eV), and RPBE erred by 5%. Against nine measured enthalpies of reactions among main-group gases, the bare electronic energies were off by a mean 2% (0.16 eV) in r²SCAN+rVV10, 8% in RPBE, 5% in rev-vdW-DF2 and 2% in HSE06. Against four of tungsten's fluorides, which also lack spin–orbit coupling, r²SCAN+rVV10 overbound by a mean 7% (0.9 eV). Removal energies haven't been checked against measurements, and aren't etch rates. They can jump by several eV between coverages, with how well the hole heals. Of about 1,600 whose remaining atoms another calculation also reached, a fifth were over 10% lower with the rest in its lowest known form. RPBE's removal energies can be far below the others'. In one test each on Si, TiN and HfO₂, relaxing the slabs in RPBE at its own volume raised them by 1, 5 and 19% (up to 0.65 eV), which closed under a fifth of that difference. A second search, twice as hard and from another seed, ended over 0.05 eV a cell above or below the first in 3 of 78 plain overlayers, and in 33 of 76 rebuilt layers. Those 33 differed by a median 3% of the mean reaction energy (0.04 eV), and four by over 10%. On the same structures and one k-point, VASP differed from our DFT code by a mean 0.7% in both 173 reaction energies (0.01 eV) and 100 removal energies (0.03 eV). Lower structures can still have been missed. A rebuilt layer's shift of levels depends on the structure that its search ended in, which all the methods share. In 76 such layers a second search moved it by a mean 22% (0.24 eV) in r²SCAN+rVV10, and by up to 2 eV, with a change of sign. It moved 78 plain overlayers' shifts by a mean 4%, and seven of those by 0.05 to 0.5 eV. ", "lowest_structure_in_r²SCAN+rVV10": "Back bonds broken in the cell: 11. Added atoms that lie beneath a neighbour, other than H on N, O or a halogen: 0. Atoms other than H, N, O, S and halogens that lie over 1.2 Å from the starting places that they best match: 4 Cu (up to 1.6 Å). Still whole: 0 of the 6 HCl. New bonds among the surface's own atoms: 16 Cu–Cu. Formed, and still on the surface: 2 H₂O.", "reaction_energies_eV (negative is downhill)": [{"reaction": "HCl(g) → HCl(surface, split or whole)", "mean_from_the_starting_surface": {"r²SCAN+rVV10": -1.82, "RPBE": -1.24, "rev-vdW-DF2": -1.64, "HSE06": -1.62}, "methods_on_its_sign": "they agree", "mean_from_3_to_6_in_the_cell": {"r²SCAN+rVV10": -1.59, "RPBE": -1.01, "rev-vdW-DF2": -1.44, "HSE06": -1.14}}], "taking_off_an_atom": {"about": "The energy to take one atom of the surface into the gas, alone or with ligands from within 5 Å. PET-MAD-S ranked up to 12 unlike atoms that have enough within that reach, mostly with only their own and the nearest others, and DFT relaxed what the easiest of those left behind. That had no further search, so each value is an upper bound on its reaction's energy in this cell. A lone atom was taken from a modified site. Bonds and moves are net changes, since a like atom can drop into the hole. Only these products were tried.", "from_this_surface": [{"leaves_as": "CuCl(g)", "its_unpaired_electrons_in_r²SCAN+rVV10": 0, "energy_eV": {"r²SCAN+rVV10": 3.24, "RPBE": 1.71, "rev-vdW-DF2": 2.73, "HSE06": 2.32}, "methods_on_the_sign": "they agree", "bonds_cut": {"Cu–O": 1, "Cu–Cu": 6}, "its_ligands": "It had 1 of its 1 ligand already.", "atoms_tried": 8, "largest_move_of_the_rest_Å": 0.64}, {"leaves_as": "H₂O(g)", "its_unpaired_electrons_in_r²SCAN+rVV10": 0, "energy_eV": {"r²SCAN+rVV10": 0.81, "RPBE": 0.42, "rev-vdW-DF2": 0.79, "HSE06": 0.58}, "methods_on_the_sign": "they agree", "its_ligands": "It had 2 of its 2 ligands already.", "atoms_tried": 3, "largest_move_of_the_rest_Å": 0.42}]}, "the_modified_layer": {"about": "All in r²SCAN+rVV10, as means over each group. For the surface's own atoms, two numbers are the values before and after the modification. Bonds are judged by distance. A back bond joins two of the starting surface's atoms, other than H and terminal groups, and counts as broken once it's 25% longer or another atom has gone into it. ICOHP (more negative for a stronger covalent bond, and not a bond energy) and the bond order ICOBI come from our DFT code's own, still provisional projection, and compare only between bonds of the same elements. Bader's charges are left out where their basins are in doubt. Löwdin's depend on the projection, and show only trends.", "added_atoms": [{"atoms": "4 Cl, bonded to 1 Cu", "height_over_those_Å": 2.07, "Bader_charge_e": -0.6, "Löwdin_charge_e": -0.53, "Cl–Cu": {"length_Å": 2.084, "ICOHP_eV": -3.24, "ICOBI": 0.48}}, {"atoms": "2 Cl, bonded to 3 Cu", "height_over_those_Å": 1.64, "Bader_charge_e": -0.46, "Löwdin_charge_e": -0.32, "Cl–Cu": {"length_Å": 2.217, "ICOHP_eV": -1.92, "ICOBI": 0.28}}, {"atoms": "6 H, bonded to 1 O", "height_over_those_Å": 0.4, "Bader_charge_e": 0.63, "Löwdin_charge_e": 0.4, "H–O": {"length_Å": 0.998, "range_Å": [0.97, 1.05], "ICOHP_eV": -8.73, "ICOBI": 0.7}}], "lowest_and_highest_added_atom_over_the_starting_top_Å": [0.77, 2.36], "mean_distance_to_the_nearest_like_added_atom_Å": {"H": 1.68, "Cl": 3.7}, "the_surface's_atoms": [{"atoms": "10 Cu, bonded to 1 Cl of the added atoms", "rise_Å": 0.08, "Bader_charge_e": [0.51, 0.51], "change_of_Löwdin_charge_e": -0.01, "back_bonds_an_atom": {"before": 4.5, "kept": 3.3, "broken": 1.2, "new": {"Cu": 2.3}}, "kept_back_bonds": {"to": "Cu, O", "length_Å": [2.422, 2.584], "ICOHP_eV": [-1.29, -1.04], "ICOBI": [0.194, 0.138]}}, {"atoms": "2 O, bonded to 1 H of the added atoms", "rise_Å": -0.18, "Bader_charge_e": [-1.08, -1.21], "change_of_Löwdin_charge_e": 0.12, "back_bonds_an_atom": {"before": 3.0, "kept": 3.0}, "kept_back_bonds": {"to": "Cu", "length_Å": [1.8, 1.859], "ICOHP_eV": [-3.27, -2.63], "ICOBI": [0.43, 0.317]}}, {"atoms": "2 lifted O, bonded to 2 H of the added atoms", "rise_Å": 2.26, "Bader_charge_e": [-1.08, -1.19], "change_of_Löwdin_charge_e": 0.36, "back_bonds_an_atom": {"before": 3.0, "kept": 0.0, "broken": 3.0}}], "broken_back_bonds_in_the_cell": 11, "held_by_hydrogen_bonds_alone": {"H₂O": 2}}, "levels_eV": {"about": "The edges are the highest filled and lowest empty levels on the mesh, from the vacuum over the top face. The whole slab's are often states of its untreated back, so the upper half's take only levels with a third or more of their weight above about the starting slab's middle, and can jump by 1 eV or more as a level crosses that share. They are a thin slab's, which may be surface states, and aren't the bulk's ionisation energy or electron affinity.", "edges": {"r²SCAN+rVV10": {"before": {"whole_slab": [-5.18, -4.31], "upper_half": [-5.18, -4.31]}, "after": {"whole_slab": [-6.0, -5.1], "upper_half": [-6.0, -4.9]}}, "HSE06": {"before": {"whole_slab": [-5.82, -3.77], "upper_half": [-5.82, -3.77]}, "after": {"whole_slab": [-6.87, -4.85], "upper_half": [-6.87, -4.7]}}}, "rise_of_the_vacuum_level_over_the_held_atoms'_potential": {"r²SCAN+rVV10": 0.85, "RPBE": 0.88, "rev-vdW-DF2": 0.76, "HSE06": 1.1}}, "other_structures": {"others_that_r²SCAN+rVV10_relaxed_to_within_0.01_to_0.2_eV_a_cell": 8, "some_with_other_sites_or_bonds (which needn't be the next lowest)": [{"r²SCAN+rVV10_energy_above_this_one_eV_a_cell": 0.03, "added_atoms": "6 H bonded to 1 O; 3 Cl bonded to 2 Cu; 2 Cl bonded to 1 Cu; 1 Cl bonded to 3 Cu. Broken bonds of the surface's own: 18. New ones: 17."}, {"r²SCAN+rVV10_energy_above_this_one_eV_a_cell": 0.04, "added_atoms": "6 H bonded to 1 O; 4 Cl bonded to 2 Cu; 2 Cl bonded to 1 Cu. Broken bonds of the surface's own: 15. New ones: 15."}]}, "structure": {"about": "Relaxed in r²SCAN+rVV10, in Cartesian Å, and without its 48 deepest atoms.", "cell": [[11.965, 0.0, 0.0], [-5.982, 10.362, 0.0], [0.0, 0.0, 28.0]], "added": ["H 3.97 9.09 12.93", "H 6.95 3.91 12.93", "H 6.25 2.52 12.88", "H 3.26 7.70 12.88", "Cl 8.55 5.36 12.01", "Cl 11.55 0.18 12.01", "Cl 6.17 0.40 11.93", "Cl 3.17 5.58 11.93", "H 5.78 3.70 11.43", "H 2.79 8.88 11.43", "Cl -3.10 9.07 11.34", "Cl -0.11 3.88 11.34"], "others": ["O 6.09 3.48 12.84", "O 3.10 8.66 12.84", "O 5.70 3.77 10.39", "O 2.71 8.95 10.39", "Cu 8.66 5.45 9.93", "Cu 11.66 0.26 9.93", "Cu 5.86 0.40 9.87", "Cu 2.87 5.58 9.87", "Cu -4.50 8.31 9.82", "Cu -1.51 3.13 9.82", "Cu 8.77 0.35 9.79", "Cu 5.78 5.53 9.79", "Cu 4.18 2.93 9.77", "Cu 1.18 8.11 9.77", "Cu 7.26 2.98 9.72", "Cu 4.26 8.16 9.72", "Cu -0.22 5.33 9.66", "Cu 2.77 0.15 9.66", "Cu 1.08 3.14 9.62", "Cu -1.91 8.32 9.62", "O 2.61 2.03 9.48", "O -0.38 7.21 9.48", "O 8.88 2.15 9.48", "O 5.89 7.33 9.48", "O -3.22 5.59 8.10", "O -0.23 0.41 8.10", "O 5.71 0.38 8.03", "O 2.72 5.56 8.03", "Cu 2.72 2.06 7.66", "Cu -0.27 7.25 7.66", "Cu 8.84 2.11 7.66", "Cu 5.85 7.29 7.66", "Cu -0.23 2.16 7.53", "Cu -3.22 7.34 7.53", "Cu -1.71 4.70 7.52", "Cu -4.70 9.88 7.52", "Cu -1.79 9.86 7.48", "Cu 1.20 4.68 7.48", "Cu 7.24 4.70 7.47", "Cu 4.24 9.88 7.47", "Cu 5.74 2.14 7.44", "Cu 1.26 9.88 7.44", "Cu 2.75 7.32 7.44", "Cu 4.26 4.70 7.44", "O 5.75 3.85 6.75", "O 2.76 9.04 6.75", "O -0.27 3.84 6.73", "O -3.27 9.02 6.73"]}, "beyond_DFT": {"method": "The RPA is exact exchange and the random-phase approximation's correlation on PBEsol's orbitals, in our DFT code, as single points without spin on the r²SCAN+rVV10 structures, and rSE adds renormalised single excitations. The slabs have one shifted k-point, or 2×2 where that needed a large correction, and 10 Å or more of vacuum, and the response a cutoff of 200 eV, with our DFT code's own corrections for the mesh and that cutoff. A 2×2 mesh moved three such energies by at most 2%, and six with large corrections by 1 to 22% (about 0.02 eV at most). 400 eV moved three on Si(100) by about 1%. These values haven't been checked against measurements.", "k_mesh": "1×1", "reaction": "HCl(g) → HCl(surface, split or whole)", "mean_from_the_starting_surface_eV": {"RPA": -1.58, "RPA+rSE": -1.88}}, "run_times": ["r²SCAN+rVV10 relaxation of the starting surface in our DFT code, with other functionals' single points (96 atoms): 4,288 s on 16 vCPUs (Intel Xeon).", "r²SCAN+rVV10 relaxations of a gas in our DFT code, with other functionals' single points, 3 runs (2 to 3 atoms): 291 to 800 s each on 8 vCPUs (AMD EPYC).", "relaxations with the treatment undone, on the learned potential PET-MAD-S (1.6): 26 s on 16 vCPUs (Intel Xeon 6975P-C).", "HSE06 single points in our DFT code, from r²SCAN+rVV10's states (96 atoms): 1,711 s on 32 vCPUs (AMD EPYC).", "basin hopping on the learned potentials PET-MAD-XS and PET-MAD-S (1.6), 3 runs (108 atoms): 1,963 to 2,410 s each on 16 vCPUs (Intel Xeon).", "random changes to structures, with no calculation: 9 s on 4 vCPUs (AMD EPYC).", "relaxations with a learned potential, and not DFT, 3 runs (108 atoms): 2 to 40 s each on one shared H100.", "r²SCAN+rVV10 relaxations of a coverage's candidates in our DFT code, with other functionals' single points, 2 runs (108 atoms): 4,092 to 9,680 s each on 16 vCPUs (Intel Xeon, Intel Xeon 6975P-C).", "r²SCAN+rVV10 relaxations of the surfaces that products leave behind, in our DFT code, with other functionals' single points (105 atoms): 5,801 s on 16 vCPUs (Intel Xeon).", "HSE06 single points in our DFT code, from r²SCAN+rVV10's states (108 atoms): 171 s on one H100.", "the RPA on PBEsol's orbitals, in our DFT code, 3 runs (2 to 108 atoms): 12 to 64 s each on one H100."]}